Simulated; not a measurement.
{"material": "amorphous SiO₂/largely crystalline HfO₂ with an oxide layer of 75% Sm and 25% Ta", "family": "dipole layers between amorphous silica and largely crystalline hafnia", "design": {"dopant": "Sm", "codopant": "Ta", "share": 25}, "added_cations_1e14_per_cm2": {"Sm": 5.44, "Ta": 1.81}, "method": "Learned potentials made this structure. NEP89 quenched the two films, and PET-MAD relaxed them, and then, with every mass set to 25 u, melted the middle of the stack at 5000 K, held it at 3200 K for 4.5 ps, cooled it to 1400 K in 9 ps and then to 100 K, and relaxed it. r²SCAN in our DFT code at 500 eV (PAW, Γ point, dipole correction) then relaxed it for up to 12 steps, towards 0.12 eV/Å. Atoms tagged 0 stayed where the potentials put them, and those tagged 2 moved as one body. The undoped stacks' and crystalline oxides' values were calculated beforehand in our DFT code, with the same PAW files. A threshold shift is the vacuum step of a blank, which is the same stack with a layer of HfO₂, less this stack's. The learned potential is poor for open 4f shells, so it melted Y in place of Sm, and only the DFT relaxation tells the two apart. There Sm is trivalent, with its 4f electrons held in the core, so their levels are left out of the gap.", "check_against_measurements": "This method missed its check: for six elements, differences between mean shifts were 0.32 V off, where 0.25 was allowed and predicting no change gives 0.44. That supports a large change's direction, and not its size. The other quantities are unchecked. No measured shift was compared for Sm.", "limits": "There is no silicon channel, gate metal or fixed charge, and the layer was put at the interface by hand. The potentials have no explicit long-range electrostatics. PET-MAD's energies favour large dipoles more than r²SCAN's do, so it probably exaggerates differences between layers. The slab's free faces can set its gap. The melt's height is fixed by an assumed volume for each oxide, which the added thickness mostly repeats.", "note": "This is one small glass. Its step scatters from glass to glass by 0.6 to 1.2 V, depending on the layer, so only the mean of many is a prediction. A state's shares are as our DFT code divides it among the atoms, and another division would give other shares.", "caution": "Some of these results are doubtful; see the notes after them.", "zero_of_the_shifts": "The blank only adds HfO₂ to HfO₂, which should shift nothing, yet its vacuum step lies 0.26 ± 0.05 V from that of the stack with no layer, for an unknown cause. So the zero of these shifts is unsure by about that much, and those from the blank were mostly more negative than the measured ones.", "threshold_shift_of_all_cells_V": {"mean": -0.351, "standard_error": 0.07, "cells": 128, "mean_from_the_stack_with_no_layer": -0.087}, "r2SCAN": {"vacuum_step_hafnia_less_silica_eV": -2.094, "slab_gap_eV": 4.08, "highest_filled_state_shares": {"Si": 0.03, "O": 0.95, "Hf": 0.0, "Sm": 0.02, "Ta": 0.0}, "lowest_empty_state_shares": {"Si": 0.0, "O": 0.4, "Hf": 0.6, "Sm": 0.0, "Ta": 0.0}, "threshold_shift_V": 0.315, "largest_force_left_eV_per_angstrom": 0.583, "dopants": {"Sm": {"effective_coordination_number": 5.33, "oxygen_bond_angstrom": 2.317, "share_of_its_oxygens_on_Si": 0.35, "share_of_its_oxygens_on_Hf": 0.62}, "Ta": {"effective_coordination_number": 4.74, "oxygen_bond_angstrom": 1.919, "share_of_its_oxygens_on_Si": 0.3, "share_of_its_oxygens_on_Hf": 0.3}}, "Si_O_Si_bridges": 40, "oxygens_on_one_Si": 16, "O_O_bonds": 0}, "structure_from_the_learned_potentials": {"cell_angstrom": [10.5, 10.5, 29.0], "elements": "Si O O Si O O O O O O O O O O Si O O O O Si O Si O Si O O O Si O O Si O Si Si O O O O O Si O O Si Si Si Si Si O O O O O O Si Si O O O Si Si Si Si O O O O O O Si Si O O O O O Hf O O Hf Hf O O O Hf Hf O Hf O Hf O O Hf O O O O O O O O O O Hf Hf O Hf O Hf Hf Hf O O Hf O O O O O O O O Hf O O O O O O Hf O O Hf O Hf Hf O Hf O Hf Hf Hf O O O O O O O O O O O O O Sm Sm Sm Sm O Sm O Sm Ta O Ta O", "tags": "0110000011001011011111110101001001100110111010111110011011000011000001101222211212122212221112222212212111211111211122111211212112221111222121221111111111111111111111", "positions_angstrom": [[5.218, 5.362, 7.814], [1.64, 8.111, 12.641], [0.705, 4.993, 9.476], [4.324, 3.213, 5.925], [1.137, 1.319, 5.741], [6.629, 0.207, 5.943], [0.399, 10.289, 7.895], [4.559, 6.758, 7.255], [3.539, 4.045, 10.317], [3.922, 10.485, 13.062], [2.836, 3.386, 5.283], [2.194, 7.564, 6.471], [10.286, 9.667, 11.732], [7.838, 1.337, 8.061], [4.658, 5.125, 10.687], [0.892, 8.451, 9.875], [4.456, 1.588, 6.054], [8.798, 8.961, 9.367], [8.678, 5.316, 10.033], [8.978, 0.085, 11.827], [7.532, 7.296, 11.139], [4.6, 9.679, 9.227], [3.886, 0.043, 10.423], [6.372, 2.942, 11.52], [0.028, 6.51, 5.323], [9.044, 0.407, 13.437], [10.154, 7.907, 7.476], [0.528, 8.26, 11.475], [5.563, 3.87, 5.049], [4.366, 4.037, 7.348], [4.094, 9.698, 14.45], [4.326, 9.26, 6.102], [7.028, 4.199, 5.751], [9.736, 4.756, 8.916], [10.08, 6.959, 11.612], [3.38, 8.829, 8.467], [7.637, 2.713, 5.959], [5.948, 8.861, 9.717], [5.206, 1.863, 11.836], [1.472, 2.885, 6.02], [5.491, 5.536, 9.358], [9.832, 8.406, 14.441], [7.458, 8.712, 10.336], [0.607, 7.782, 6.153], [1.708, 2.745, 13.018], [0.201, 0.11, 6.274], [9.37, 9.982, 14.758], [5.776, 4.419, 11.671], [0.111, 2.854, 12.591], [7.6, 2.786, 12.552], [7.573, 9.842, 11.516], [1.792, 2.91, 7.611], [9.182, 0.542, 5.962], [8.678, 6.172, 11.407], [8.338, 2.049, 9.427], [9.522, 5.233, 7.372], [6.977, 2.668, 10.042], [4.118, 6.422, 11.433], [10.381, 8.952, 8.708], [7.81, 1.194, 6.459], [5.103, 0.162, 6.495], [3.623, 8.076, 7.042], [9.493, 3.111, 8.996], [9.091, 1.2, 10.632], [5.194, 0.178, 8.103], [0.514, 9.245, 5.438], [6.644, 5.122, 7.046], [0.252, 3.848, 5.547], [9.777, 5.136, 5.785], [3.907, 0.939, 11.775], [2.494, 1.863, 11.843], [8.309, 4.967, 5.063], [2.158, 2.511, 19.368], [5.38, 8.546, 22.126], [5.381, 5.826, 21.942], [1.883, 7.081, 23.523], [1.882, 5.827, 21.942], [9.031, 4.198, 18.237], [8.789, 0.297, 19.703], [5.378, 1.826, 23.515], [7.092, 9.891, 20.37], [3.628, 0.532, 23.88], [3.6, 10.121, 20.073], [7.129, 9.663, 22.412], [0.13, 4.418, 22.429], [1.877, 3.301, 22.133], [0.044, 8.422, 18.071], [7.126, 2.973, 23.949], [8.876, 1.826, 23.518], [8.879, 3.304, 22.137], [0.419, 2.622, 16.853], [3.637, 3.525, 18.44], [8.505, 2.504, 15.058], [7.129, 8.227, 23.946], [1.873, 0.577, 21.928], [8.884, 5.832, 21.948], [8.876, 0.579, 21.929], [1.882, 8.548, 22.125], [1.954, 10.46, 18.008], [0.127, 2.972, 23.951], [5.378, 0.575, 21.928], [6.857, 7.076, 19.048], [3.629, 4.416, 22.422], [1.689, 0.654, 19.876], [0.267, 4.68, 20.314], [5.507, 5.944, 19.818], [3.631, 8.229, 23.944], [1.914, 5.998, 19.848], [6.548, 9.104, 16.569], [0.306, 3.405, 18.715], [7.418, 1.399, 18.706], [3.618, 4.747, 20.248], [5.38, 7.079, 23.524], [0.324, 7.199, 19.582], [0.197, 9.785, 20.232], [3.564, 8.173, 14.319], [7.126, 0.531, 23.884], [3.633, 5.784, 23.897], [3.096, 2.748, 16.674], [5.272, 9.978, 18.008], [5.527, 9.89, 15.116], [3.63, 9.664, 22.408], [3.44, 7.338, 19.425], [4.971, 2.329, 19.132], [7.13, 5.784, 23.902], [1.828, 4.86, 18.094], [8.88, 8.55, 22.134], [8.924, 9.532, 18.214], [1.757, 1.212, 16.271], [5.38, 3.3, 22.13], [0.138, 5.785, 23.905], [1.876, 1.826, 23.516], [10.289, 1.696, 19.584], [5.571, 0.57, 19.68], [3.497, 8.832, 18.107], [1.408, 6.501, 14.93], [0.131, 9.666, 22.41], [0.125, 0.531, 23.885], [8.882, 7.082, 23.53], [1.499, 8.438, 14.901], [7.129, 4.418, 22.427], [9.53, 7.001, 17.227], [3.627, 2.973, 23.946], [0.134, 8.228, 23.944], [10.027, 4.582, 14.861], [6.991, 4.729, 20.299], [4.252, 5.484, 15.105], [0.297, 10.317, 15.539], [4.801, 7.736, 16.977], [4.97, 5.106, 17.955], [2.922, 10.173, 15.489], [7.0, 4.774, 16.116], [8.115, 9.997, 15.746], [8.524, 5.32, 12.828], [7.814, 2.935, 17.035], [8.965, 6.467, 15.206], [1.772, 3.204, 9.621], [8.738, 5.967, 19.53], [1.724, 2.064, 14.465], [3.077, 6.312, 13.2], [1.806, 8.173, 17.002], [1.64, 4.397, 15.613], [5.54, 5.986, 16.283], [2.251, 4.231, 13.323], [9.064, 3.452, 13.589], [6.904, 7.325, 15.651]]}, "structure_after_r2SCAN": {"cell_angstrom": [10.5, 10.5, 29.0], "elements": "Si O O Si O O O O O O O O O O Si O O O O Si O Si O Si O O O Si O O Si O Si Si O O O O O Si O O Si Si Si Si Si O O O O O O Si Si O O O Si Si Si Si O O O O O O Si Si O O O O O Hf O O Hf Hf O O O Hf Hf O Hf O Hf O O Hf O O O O O O O O O O Hf Hf O Hf O Hf Hf Hf O O Hf O O O O O O O O Hf O O O O O O Hf O O Hf O Hf Hf O Hf O Hf Hf Hf O O O O O O O O O O O O O Sm Sm Sm Sm O Sm O Sm Ta O Ta O", "tags": "0110000011001011011111110101001001100110111010111110011011000011000001101222211212122212221112222212212111211111211122111211212112221111222121221111111111111111111111", "positions_angstrom": [[5.218, 5.362, 7.814], [1.653, 8.315, 12.461], [0.705, 5.119, 9.445], [4.324, 3.213, 5.925], [1.137, 1.319, 5.741], [6.629, 0.207, 5.943], [0.399, 10.289, 7.895], [4.559, 6.758, 7.255], [3.458, 4.88, 10.697], [3.983, 10.75, 13.15], [2.836, 3.386, 5.283], [2.194, 7.564, 6.471], [10.242, 9.793, 11.565], [7.838, 1.337, 8.061], [4.933, 5.579, 10.794], [0.907, 8.423, 9.828], [4.456, 1.588, 6.054], [8.807, 8.974, 9.35], [8.693, 5.385, 9.966], [8.925, 0.187, 11.734], [7.552, 7.342, 11.106], [4.615, 9.662, 9.221], [3.954, -0.003, 10.469], [6.384, 3.069, 11.419], [0.028, 6.51, 5.323], [9.051, 0.585, 13.317], [10.154, 7.907, 7.476], [0.462, 8.373, 11.395], [5.563, 3.87, 5.049], [4.366, 4.037, 7.348], [4.188, 9.811, 14.468], [4.326, 9.26, 6.102], [7.028, 4.199, 5.751], [9.752, 4.782, 8.894], [10.071, 7.037, 11.638], [3.38, 8.829, 8.467], [7.637, 2.713, 5.959], [5.975, 8.846, 9.636], [5.141, 2.049, 11.619], [1.472, 2.885, 6.02], [5.592, 5.616, 9.324], [9.862, 8.658, 14.079], [7.456, 8.745, 10.297], [0.607, 7.782, 6.153], [1.682, 2.754, 12.873], [0.201, 0.11, 6.274], [9.354, 10.13, 14.616], [5.911, 4.582, 11.655], [0.099, 2.852, 12.436], [7.553, 2.79, 12.483], [7.545, 9.886, 11.469], [1.792, 2.91, 7.611], [9.182, 0.542, 5.962], [8.687, 6.219, 11.335], [8.326, 2.142, 9.361], [9.522, 5.233, 7.372], [6.983, 2.848, 9.932], [4.718, 6.938, 11.575], [10.381, 8.952, 8.708], [7.81, 1.194, 6.459], [5.103, 0.162, 6.495], [3.623, 8.076, 7.042], [9.51, 3.162, 8.955], [9.008, 1.298, 10.572], [5.194, 0.178, 8.103], [0.514, 9.245, 5.438], [6.644, 5.122, 7.046], [0.252, 3.848, 5.547], [9.777, 5.136, 5.785], [3.939, 1.0, 11.742], [2.521, 1.936, 11.676], [8.309, 4.967, 5.063], [2.039, 2.815, 19.16], [5.223, 8.985, 21.86], [5.224, 6.266, 21.676], [1.726, 7.52, 23.257], [1.725, 6.266, 21.676], [8.94, 4.526, 17.896], [8.638, 0.592, 19.492], [5.221, 2.265, 23.249], [6.927, 10.197, 20.142], [3.471, 0.972, 23.614], [3.446, 10.517, 19.833], [6.972, 10.102, 22.146], [-0.027, 4.857, 22.163], [1.72, 3.74, 21.867], [-0.022, 8.859, 17.754], [6.97, 3.412, 23.683], [8.72, 2.265, 23.252], [8.723, 3.743, 21.87], [0.479, 2.853, 16.659], [3.553, 3.804, 18.261], [8.544, 2.526, 14.952], [6.972, 8.666, 23.679], [1.716, 1.016, 21.662], [8.727, 6.271, 21.682], [8.72, 1.018, 21.663], [1.725, 8.987, 21.859], [1.657, 10.596, 17.817], [-0.029, 3.411, 23.685], [5.221, 1.014, 21.662], [6.634, 7.525, 18.488], [3.473, 4.855, 22.156], [1.547, 0.968, 19.628], [0.13, 5.072, 20.021], [5.315, 6.412, 19.496], [3.474, 8.668, 23.678], [1.815, 6.364, 19.559], [6.663, 9.011, 16.658], [0.188, 3.726, 18.453], [7.255, 1.642, 18.528], [3.513, 5.122, 20.002], [5.224, 7.518, 23.258], [0.301, 7.633, 19.247], [0.024, 10.153, 20.009], [3.451, 8.384, 14.161], [6.97, 0.97, 23.618], [3.476, 6.223, 23.63], [3.119, 2.931, 16.512], [5.226, 10.149, 17.809], [5.651, 9.793, 15.06], [3.474, 10.103, 22.142], [3.383, 7.668, 19.174], [4.923, 2.656, 18.92], [6.974, 6.223, 23.636], [1.754, 5.156, 17.867], [8.724, 8.989, 21.868], [8.668, 9.692, 18.095], [1.781, 1.401, 16.124], [5.223, 3.739, 21.864], [-0.019, 6.224, 23.639], [1.72, 2.265, 23.25], [10.116, 2.02, 19.269], [5.419, 0.842, 19.426], [3.418, 9.107, 17.713], [1.127, 6.709, 14.651], [-0.025, 10.105, 22.144], [-0.032, 0.97, 23.619], [8.726, 7.522, 23.264], [1.457, 8.603, 14.676], [6.973, 4.857, 22.161], [9.456, 7.403, 16.931], [3.471, 3.412, 23.679], [-0.022, 8.668, 23.678], [9.97, 4.632, 14.686], [6.833, 5.254, 20.008], [3.928, 5.708, 14.851], [0.272, 10.426, 15.462], [4.661, 7.89, 16.717], [4.806, 5.416, 17.731], [3.144, 10.338, 15.662], [6.499, 4.688, 15.789], [8.14, 9.951, 15.616], [8.51, 5.318, 12.696], [7.601, 3.105, 16.834], [9.047, 6.673, 14.824], [2.071, 3.495, 9.624], [8.653, 6.409, 19.148], [1.766, 1.96, 14.248], [2.973, 6.429, 12.783], [1.742, 8.31, 16.737], [1.668, 4.633, 15.43], [5.323, 6.124, 15.973], [2.167, 4.251, 13.168], [9.065, 3.448, 13.456], [6.853, 7.297, 15.527]]}, "notes_on_the_results": {"known_limit": "Where our DFT code holds a lanthanide's 4f shell in the core, it uses pslibrary's PAW files with an added f projector. That projector was set by agreement with VASP, so a repeat in VASP isn't wholly independent. "}, "run_times": ["melt and quench of 2 cells with the learned potential PET-MAD, 64 runs (166 atoms): 3,091 to 5,809 s each on 4 vCPUs (AMD EPYC, Intel Xeon).", "r²SCAN relaxation in our DFT code, 128 runs (166 atoms): 147 to 1,119 s each on 16 vCPUs (AMD EPYC, Intel Xeon).", "HSE06 single point in our DFT code, 4 runs (166 atoms): 480 to 665 s each on 16 vCPUs (AMD EPYC)."]}